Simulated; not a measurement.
{"property": "hyperfine couplings of a paramagnetic defect, as ESR and ENDOR would see them", "host": "bixbyite Y₂O₃", "formula": "Y2O3", "defect": "vanadium (V, which isn't a vacancy) on a site of Y", "symbol": "V_Y", "charge": -1, "spin_S": "3/2", "lies_on": "site 1 of Y's 2 kinds (6 O at a mean 2.28 Å in the crystal)", "method": "Every coupling is calculated by DFT, and not measured, in the plane-wave PAW program VASP 6.6.1 (a patched build), with the tensors as in Szász, Hornos, Marsman and Gali (Phys. Rev. B 88, 075202). Each is under its method's name: the screened hybrid HSE06; DD-PBE0, an unscreened hybrid with a share of 1/ε∞ = 0.267 of exact exchange (with ε∞ from r²SCAN in our DFT code); the meta-GGA r²SCAN; or the GGA PBEsol. With less exact exchange a trapped carrier tends to spread further. The cell has 160 sites, on r²SCAN's lattice from our DFT code, with the Γ point alone, a cutoff of 400 eV and the PAW files O, V_pv and Y_sv. The starting structure and the spin came from an earlier search over sites, shapes and spins, in r²SCAN and HSE06 in our DFT code. HSE06 relaxed it at that spin, aiming at forces under 0.05 eV/Å. Each method was then made self-consistent at that one structure and spin, from HSE06's orbitals. The contact term includes VASP's perturbative term for the core's polarisation at O and V, which VASP finds with a GGA's potential in every method. It leaves out the frozen core's polarisation at Y. No zero-field splitting is given, since this method can't give one for spins on heavier atoms or on separate anions. The calculation is scalar-relativistic, with no spin–orbit coupling, and so has no g shift and no orbital term. It has no vibrations either. Nuclear spins, moments and abundances are from EasySpin's table, after Stone (IAEA INDC(NDS)-0658 and 0650). For V the quadrupole moment is from Stone's later table (INDC(NDS)-0833).", "lab_check": "For transition-metal guests' own nuclei, the method missed its check against 28 measured couplings: HSE06's median error in a coupling's size was 39%, with 8 within 30%. DD-PBE0's was 39%, r²SCAN's 51% and PBEsol's 48%. Even the 16 d³ and d⁵ ions of V to Fe, which have little orbital moment, were all too small in size in HSE06, by 30 to 57%. The 5 d⁷ and d⁸ ions of Co, Ni and Cu, whose orbital term is left out, were all too large, by 15 to 216%. For nuclei other than transition-metal guests' own, the method passed its check against 73 measured couplings of 45 centres: HSE06's median error in a coupling's size was 7%, with 65 within 30%. DD-PBE0's was 7%, r²SCAN's 10% and PBEsol's 19%. HSE06's median error in 16 measured quadrupole couplings' sizes was 8%, and 58 of 71 centres had the point group of their source's model. Signs weren't checked, and many of the measured values were read from abstracts or from others' tables. Another 8 measured centres have no finished calculation.", "known_error": "In tests in HSE06 on a few centres, the largest coupling of the atom with the most spin changed by up to 7% in a cell twice as large (5 centres, in SiC, AlN, Si₃N₄ and HfO₂), by up to 3% with a higher cutoff and finer grids (9 centres), and by under 1% when relaxed further (10). In the first two of those tests, weaker couplings changed by up to 11% and 6%. All of those were at the Γ point. For five more centres in smaller cells of InGaZnO₄, In₂O₃ and ZnO, three of them at a mean-value point, the higher cutoff and finer grids changed none by over 4%. In narrower gaps the spin reaches further, and the errors are larger: for Se⁺ in Si, in PBEsol, 512 sites on a mesh changed the nearest Si's coupling by about 20%, and a weaker one by over a factor of two. Each PAW file was tested on a few small radicals or free ions, against all-electron X2C in PySCF in the same functional, with the coupling's operator by our own code. Each isotope below has VASP's error in a for the worst test with s-like spin, and for the worst with pure p or d spin, whose a comes from polarisation alone, where there was such a test. Those errors are percentages of the all-electron HSE06 value, and a positive one lies on the side away from zero. With p or d spin, much of r²SCAN's and PBEsol's difference from HSE06 in a is this error in the core's treatment, so b and the atoms' spins compare the functionals more fairly. The field gradients weren't tested in that way. Quadrupole couplings of B, Zn, Ga, Ge and In may be somewhat off. Searching 47 defects again, with three times the random moves, found a state that was over 0.1 eV lower at 5 of their 154 stable charges (3%), all in oxides.", "definitions": "Couplings are for H = S·A·I, with the state's whole spin S, and include the sign of the isotope's magnetic moment. The isotropic part a is the contact term. The axial part b is half of the dipolar principal value of largest size, so an axial tensor has a + 2b along its axis and a − b across it. At g = 2, 28.0 MHz splits a line by 1 mT. Vzz is the electric field gradient's principal value of largest size, and η is |Vxx − Vyy|/|Vzz|. In the methods other than HSE06, b and Vzz are from the principal values whose axes lie nearest to HSE06's. An atom's spin is the net spin, in electrons, of all the space that is nearer to it than to any other atom, so a vacancy's is shared among its neighbours. The parts by angular momentum are those within its PAW sphere, which misses much of a diffuse orbital and can take in some of a neighbour's. Places are in Å from the defect's middle. They and the axes are in the Cartesian frame of the primitive cell below. A small v is a vacancy.", "notes": ["Spin lies in the d shell of V. Except in high-spin d⁵ and octahedral d³, the missing orbital term can change its couplings by up to a factor of three, or even their sign."], "structure_in_HSE06": {"in_words": "One V lies on a 6-fold site of Y, with 6 O at 2.27 Å.", "atoms_as_element_x_y_z_spin": ["V 0.00 0.00 0.00 2.77", "O -1.38 1.03 -1.48 0.03", "O 1.03 -1.48 -1.38 0.03", "O -1.48 -1.38 1.03 0.03", "O -1.03 1.48 1.38 0.03", "O 1.48 1.38 -1.03 0.03", "O 1.38 -1.03 1.48 0.03"]}, "spin_on_all_atoms_by_element": {"HSE06": {"O": 0.21, "V": 2.77, "Y": 0.02}, "DD-PBE0": {"O": 0.21, "V": 2.77, "Y": 0.02}, "r²SCAN": {"O": 0.23, "V": 2.73, "Y": 0.03}, "PBEsol": {"O": 0.28, "V": 2.66, "Y": 0.07}}, "isotopes": {"⁵¹V": {"I": "7/2", "γ/2π_MHz/T": 11.213, "Q_barn": -0.052, "natural_abundance_percent": 99.75, "tests_on_radicals": {"with pure d spin": {"all_electron_a_in_HSE06_MHz": -278, "VASP's_error_percent": {"HSE06": 1, "PBEsol": 5}}}}, "¹⁷O": {"I": "5/2", "γ/2π_MHz/T": -5.774, "Q_barn": -0.0256, "natural_abundance_percent": 0.038, "tests_on_radicals": {"with s-like spin": {"all_electron_a_in_HSE06_MHz": -275, "VASP's_error_percent": {"HSE06": 3, "r²SCAN": 15, "PBEsol": 6}}, "with pure p spin": {"all_electron_a_in_HSE06_MHz": -58.8, "VASP's_error_percent": {"HSE06": 5, "r²SCAN": 69, "PBEsol": 19}}, "VASP's_error_in_b_in_HSE06_percent": 2}}, "⁸⁹Y": {"I": "1/2", "γ/2π_MHz/T": -2.095, "natural_abundance_percent": 100.0, "tests_on_radicals": {"with pure d spin": "none", "with s-like spin": {"all_electron_a_in_HSE06_MHz": -782, "VASP's_error_percent": {"HSE06": 3, "r²SCAN": 4, "PBEsol": 3}}, "VASP's_error_in_b_in_HSE06_percent": 8}}}, "about_the_shells": "No symmetry was imposed on the runs. The approximate point group has those of the crystal's operations that keep the nearby atoms within 0.07 Å (0.2 Å in a flexible network, if its bonds match), and the main spins and their couplings within 15%, in HSE06 or on a mesh if one was run. Spins and tensors are averaged over it, since the supercell and its k-point often have less symmetry than the defect. Where they split like nuclei by more than that, the group found is too low. A shell is the nuclei of one element that lie about as far from the defect's middle and whose principal values match within about 5% of the largest, by symmetry or by chance. Its values are their mean, and its place, neighbours and axis are those of one of them. Only the defect's own atoms, those with the most spin and the most strongly coupled are given, and none that lies nearly as close to the defect's image in the next cell. The values are for one frozen structure, whose spin can be gathered on fewer atoms than ESR finds. A real centre that hops or tunnels between like distortions shows their average, and one on another of the host's sites may differ.", "approximate_point_group": "S6", "shells": [{"nucleus": "⁵¹V", "count": 1, "role": "the defect's own and the one with the most spin in HSE06", "place_Å": "0.00 0.00 0.00", "neighbours": "6 O at 2.27 Å", "spin_on_each_atom": {"HSE06": 2.772, "DD-PBE0": 2.775, "r²SCAN": 2.731, "PBEsol": 2.659}, "spin_in_its_sphere_in_HSE06": {"s": 0.017, "p": 0.012, "d": 2.618}, "isotropic_a_MHz": {"HSE06": -128, "DD-PBE0": -131, "PBEsol": -97.7}, "core's_part_of_a_in_HSE06_MHz": -230, "axial_b_MHz": {"HSE06": 6.63, "DD-PBE0": 6.55, "r²SCAN": 4.27, "PBEsol": 7.35}, "principal_values_in_HSE06_MHz": [-135, -135, -115], "axis_of_b_in_HSE06": "0.58 0.58 0.58", "quadrupole_coupling_eQVzz/h_MHz": {"HSE06": -0.85, "DD-PBE0": -0.85, "r²SCAN": -1.5, "PBEsol": -0.3}, "η_in_HSE06": 0.0}, {"nucleus": "¹⁷O", "count": 6, "place_Å": "1.03 -1.48 -1.38", "from_the_nearest_atom_with_the_most_spin_Å": 2.27, "neighbours": "3 Y at 2.22 to 2.28 Å and 1 V at 2.27 Å", "spin_on_each_atom": {"HSE06": 0.033, "DD-PBE0": 0.033, "r²SCAN": 0.036, "PBEsol": 0.039}, "spin_in_its_sphere_in_HSE06": {"s": -0.001, "p": 0.003}, "isotropic_a_MHz": {"HSE06": 1.23, "DD-PBE0": 1.2, "r²SCAN": -0.54, "PBEsol": 1.56}, "core's_part_of_a_in_HSE06_MHz": 0.29, "axial_b_MHz": {"HSE06": 0.69, "DD-PBE0": 0.67, "r²SCAN": 0.67, "PBEsol": 1.01}, "principal_values_in_HSE06_MHz": [2.61, 0.77, 0.32], "axis_of_b_in_HSE06": "0.60 -0.56 -0.57", "quadrupole_coupling_eQVzz/h_MHz": {"HSE06": -1.73, "DD-PBE0": -1.74, "r²SCAN": -1.87, "PBEsol": -1.96}, "η_in_HSE06": 0.06}, {"nucleus": "⁸⁹Y", "count": 6, "place_Å": "2.26 0.01 -2.60", "from_the_nearest_atom_with_the_most_spin_Å": 3.45, "neighbours": "6 O at 2.23 to 2.33 Å", "spin_on_each_atom": {"HSE06": 0.001, "DD-PBE0": 0.001, "r²SCAN": 0.002, "PBEsol": 0.005}, "spin_in_its_sphere_in_HSE06": {"d": 0.001, "f": 0.001}, "isotropic_a_MHz": {"HSE06": -0.74, "DD-PBE0": -0.73, "r²SCAN": -0.94, "PBEsol": -1.46}, "axial_b_MHz": {"HSE06": -0.09, "DD-PBE0": -0.09, "r²SCAN": -0.08, "PBEsol": -0.09}, "principal_values_in_HSE06_MHz": [-0.92, -0.7, -0.6], "axis_of_b_in_HSE06": "-0.57 0.06 0.82"}], "agreement_between_methods": {"about": "Each is against HSE06. The overlap is 1 − Σ|s − s′|/Σ(|s| + |s′|) over all atoms, and is 1 where their spins are the same. The counts and the mean are over the shells above that have a principal value of 5 MHz or more in HSE06, and the mean is of the changes' sizes, in the principal value whose axis lies nearest to that of HSE06's largest. DD-PBE0 has nearly HSE06's share of exact exchange in this host, so their agreement is little test.", "DD-PBE0": {"overlap_of_the_atoms'_spins": 1.0, "shells_with_the_same_sign_of_a": "1 of 1", "mean_change_in_the_largest_principal_value_percent": 2}, "r²SCAN": {"overlap_of_the_atoms'_spins": 0.99, "shells_with_the_same_sign_of_a": "1 of 1", "mean_change_in_the_largest_principal_value_percent": 26}, "PBEsol": {"overlap_of_the_atoms'_spins": 0.96, "shells_with_the_same_sign_of_a": "1 of 1", "mean_change_in_the_largest_principal_value_percent": 22}}, "host_crystal": {"space_group": "Ia-3", "primitive_cell_Å": ["5.3045 5.3045 5.3045", "5.3045 -5.3045 -5.3045", "-5.3045 5.3045 -5.3045"], "supercell_matrix": [[-1, 1, 0], [0, -1, 1], [1, 2, 1]], "nearest_image_Å": 15}, "run_times": ["a rough start in PBEsol or PBEsol+U, an HSE06 relaxation, and the couplings in HSE06 and then in the three other methods, in VASP (160 atoms): 6,454 s on 32 vCPUs (AMD EPYC)."]}